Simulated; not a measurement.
{"formula": "V5Zn", "space_group": "C2/m", "property": "electric field gradients and quadrupole couplings", "method": {"name": "r²SCAN", "program": "dft", "known_error": "In our tests on 74 crystals, 83 quadrupole couplings of various elements lay typically 10% from the measured ones, and within 25% four times in five, though small ones can be far off."}, "notes": ["The gradients are for atoms at rest. Vzz is the tensor's principal value of largest size. A coupling is the size of eQVzz/h, for the isotope's tabulated quadrupole moment Q (Stone, IAEA, INDC(NDS)-0833, 2021). A site's number counts its element's sites in the structure's order."], "caution": "Some of these results are doubtful; see the notes after them.", "values": {"sites": {"V1": {"Vzz_1e21_V_per_m2": 4.99, "asymmetry": 0.23, "Vzz_axis": "along c", "isotope": "51V", "quadrupole_coupling_size_MHz": 6.28, "highest_NQR_line_MHz": 1.34}, "V2": {"Vzz_1e21_V_per_m2": 2.08, "asymmetry": 0.36, "Vzz_axis": "at 41° to its shortest bond (to V)", "isotope": "51V", "quadrupole_coupling_size_MHz": 2.62, "highest_NQR_line_MHz": 0.554}, "V3": {"Vzz_1e21_V_per_m2": 1.34, "asymmetry": 0.77, "Vzz_axis": "at 80° to its shortest bond (to V)", "isotope": "51V", "quadrupole_coupling_size_MHz": 1.69, "highest_NQR_line_MHz": 0.338}, "Zn": {"Vzz_1e21_V_per_m2": 0.8, "asymmetry": 0.89, "isotope": "67Zn", "quadrupole_coupling_size_MHz": 2.36, "highest_NQR_line_MHz": 0.636}}}, "structure": {"cell": {"a": 9.286, "b": 3.151, "c": 5.73, "beta": 107.19}, "sites": [["V", "2a", 0, 0, 0], ["V", "4i", 0.329, 0, 0.6742], ["V", "4i", 0.3353, 0, 0.1613], ["Zn", "2c", 0, 0, 0.5]], "relaxed_in": "r²SCAN", "starting_structure": "a calculated one from the Alexandria database"}, "ground_state": {"method": "r²SCAN", "program": "dft", "energy_above_hull_meV_per_atom": 40, "magnetic_order": "none"}, "notes_on_the_results": {"notes": ["By Löwdin's projections, V1's d orbitals hold 4.10 electrons, and dxy + dx²−y² − (dxz + dyz)/2 − dz² is +0.03, with z along the axis of Vzz; V2's d orbitals hold 4.05 electrons, and dxy + dx²−y² − (dxz + dyz)/2 − dz² is +0.08, with z along the axis of Vzz; V3's d orbitals hold 4.06 electrons, and dxy + dx²−y² − (dxz + dyz)/2 − dz² is +0.15, with z along the axis of Vzz. These counts move charge from anions to cations, so they compare only between sites with like neighbours, and to about 0.03 electron. A positive imbalance makes Vzz more positive, but uneven p orbitals, which aren't counted, often outweigh it.", "At Zn, a coarser mesh of k-points may change the gradient by up to a quarter, or by 0.04 × 10²¹ V/m² where it is small.", "Where the asymmetry is near 1, Vzz's sign and axis say little.", "The remaining notes are on the crystal's structure and ground state.", "Another structure of this formula, one built by analogy with a form of Ba₅Zn, in space group Cmmm, lies 31 meV per atom below the crystal."]}, "run_times": {"this_property": ["r²SCAN single point with electric field gradients, 2 runs (6 atoms): 22 s (2,400 k-points) and 55 s (5,408 k-points) on 16 vCPUs (Intel Xeon).", "r²SCAN single point (6 atoms, 1,152 k-points): 55 s on 4 vCPUs (Intel Xeon).", "Together these used 24 vCPU-minutes."]}}